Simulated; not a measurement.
{"formula": "PbCd5Cl12", "space_group": "C2/m", "property": "Bader charges", "method": {"name": "r²SCAN+rVV10, with Bader's analysis of the density", "program": "our DFT code", "known_error": "In our tests on over 100 crystals, our DFT code's and VASP's mean charges of an element differed by 0.01 e in the median, and by about 0.3 e at most, in perchlorates, where our DFT code's match a calculation with all the electrons."}, "notes": ["A Bader charge is not an oxidation state: in a salt it's usually smaller, and in an alloy it also counts how the atoms share the space.", "Our own script averages the atoms' charges, and gives any maximum of the density on a bond between two like atoms of a non-metal or metalloid to those atoms.", "The values leave out spin–orbit coupling.", "The remaining notes are on the crystal's structure and ground state.", "Without spin–orbit coupling, the gap in r²SCAN+rVV10 of a halide of Tl or Pb is typically about 10% too narrow."], "structure": {"cell": {"a": 6.765, "b": 11.716, "c": 11.828, "beta": 100.99}, "sites": [["Pb", "2a", 0, 0, 0], ["Cd", "2d", 0, 0.5, 0.5], ["Cd", "4g", 0, 0.3333, 0], ["Cd", "4h", 0, 0.1663, 0.5], ["Cl", "4i", 0.125, 0, 0.3778], ["Cl", "4i", 0.3188, 0, 0.8706], ["Cl", "8j", 0.1273, 0.3338, 0.3806], ["Cl", "8j", 0.2242, 0.181, 0.1295]], "relaxed_in": "r²SCAN+rVV10", "starting_structure": "a calculated one from the Alexandria database"}, "values": {"mean_charges_e": {"Pb": 1.32, "Cd": 1.21, "Cl": -0.62}, "mean_basin_volumes_Å3": {"Pb": 23.3, "Cd": 16.0, "Cl": 29.6}}, "ground_state": {"method": "r²SCAN+rVV10", "program": "our DFT code", "energy_above_hull_meV_per_atom": 25, "magnetic_order": "none"}, "run_times": {"this_property": ["Our DFT code, r²SCAN+rVV10 single point with Bader charges (18 atoms, 108 k-points): 26 s on 16 vCPUs (Intel Xeon)."]}}